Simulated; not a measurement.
{"formula": "RuAl", "space_group": "Pm-3m", "property": "electron–phonon coupling and superconductivity", "method": {"name": "Harmonic phonons and their coupling to the electrons by linear response in r²SCAN, without spin–orbit coupling, and then the isotropic Eliashberg equations, with an assumed μ* of 0.13, the conventional value (arXiv:cond-mat/9604124), which we take at the phonons' root mean square energy", "program": "dft", "known_error": "In our tests on 39 superconductors it gave 0.3 to 5.5 times the measured transition temperature, and typically 1.3 times, on 20 its λ was typically 1.5 times the value inferred from experiment, and a few metals that hardly superconduct, or don't, got transitions of up to 12 K."}, "notes": ["The mesh of phonons stands for a supercell 13 Å wide. The electrons' smearing of 0.4 eV, with which the phonons were calculated, can hide a weak charge-density wave.", "Spin fluctuations are left out, and if they are strong here they would lower the transition, or remove it.", "A transition temperature of zero means that none was found down to 0.1 K.", "Our own script gets the gap at 0 K, which is Δ and not 2Δ, from the isotropic transition by Mitrović's fit, the coherence length from that gap, and the penetration depth from λ and the plasma energy, as means over directions for a crystal without defects."], "caution": "Some of these results are doubtful; see the notes after them.", "values": {"electron_phonon_coupling_lambda": 0.38, "lambda_by_the_element_that_moves": {"Ru": 0.28, "Al": 0.1}, "three_lowest_branches_share_of_lambda_percent": 86, "most_strongly_coupled_share_of_the_zone_that_gives_half_of_lambda_percent": 36, "superconducting_temperature_K": 0.25, "superconducting_temperature_at_other_mu_star_K": {"0.10": 0.65, "0.16": 0}, "superconducting_temperature_anisotropic_K": 0.34, "superconducting_temperature_by_mcmillans_formula_K": 0.28, "superconducting_temperature_by_allen_and_dynes_formula_K": 0.28, "superconducting_gap_meV": 0.038, "london_penetration_depth_nm": 29, "coherence_length_nm": 2600, "sommerfeld_coefficient_with_phonon_enhancement_mJ_per_K2_per_mol_of_formula_units": 5.0, "states_of_both_spins_at_fermi_level_per_eV_per_atom": 0.77, "plasma_energy_eV": 8.0, "root_mean_square_fermi_speed_1e6_m_per_s": 0.65, "coupling_weighted_logarithmic_mean_phonon_energy_meV": 20, "coupling_weighted_root_mean_square_phonon_energy_meV": 23, "lambda_times_mean_square_phonon_energy_meV2": 200, "phonon_energy_below_which_half_of_lambda_lies_meV": 18, "highest_phonon_energy_meV": 45}, "structure": {"cell": {"a": 2.982}, "sites": [["Ru", "1a", 0, 0, 0], ["Al", "1b", 0.5, 0.5, 0.5]], "relaxed_in": "r²SCAN", "starting_structure": "a measured one from the Crystallography Open Database"}, "measured": ["The measured resistivity is 14.3 μΩ cm, at 300 K, by the van der Pauw method, on a polycrystal (Anderson, thesis, 1996).", "A measured resistivity includes scattering by defects, and in a magnet by spins."], "ground_state": {"method": "r²SCAN", "program": "dft", "energy_above_hull_meV_per_atom": 0, "magnetic_order": "none"}, "notes_on_the_results": {"notes": ["The anisotropic transition temperature is from equations that let the gap vary over the Fermi surface, and follow the density of states away from the Fermi level. At a quarter of that temperature, the middle 90% of the states at the Fermi level have gaps of 0.035 to 0.068 meV, a spread of 68% of their mean. With a transition under 1 K, that spread is unsure, and isn't among the values.", "With an eighth of the points on the mesh for the Fermi surface, λ comes out within 1%, and the transition within 0.1 K. The full mesh's density of states is within 3% of the converged one. The phonons' own mesh wasn't refined. The phonons were calculated directly at only some of the wavevectors that would double the primitive cell, so an instability there could be missed. They are only interpolated at q = (0.5, 0, 0) and q = (0.5, 0.5, 0) in the reciprocal axes of the cell that is given."]}, "run_times": {"this_property": ["r²SCAN single point (2 atoms, 500 k-points): 1 s on 4 vCPUs (AMD EPYC).", "r²SCAN relaxation, 2 runs (2 atoms, 3 steps): 5 s (3,456 k-points) and 6 s (8,788 k-points) on 4 vCPUs.", "r²SCAN DFPT electron–phonon coupling with its ground state, Boltzmann resistivity and Eliashberg equations (2 atoms, 1,458 k-points, 54-point q-mesh, 27,648-point fine k- and q-mesh): 4.4 min on 16 vCPUs (Intel Xeon).", "Together these used 71 vCPU-minutes."]}}